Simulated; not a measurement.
{"formula": "BaSrLaBiO6", "space_group": "Pc", "property": "orbital make-up of the electronic states", "method": {"name": "r²SCAN, with Löwdin's projections of the states", "program": "our DFT code", "known_error": "In our tests on 61 crystals, our DFT code and VASP agreed within 0.05 eV on a centre and 1 point on a share nine times in ten, but another choice of orbitals often changes a share by 10 to 60% of itself, and typically moves a centre by 0.1 eV, or by 0.3 for an early metal's d and 0.7 for a metal's p."}, "notes": ["Our DFT code projects the states on free atoms' orbitals, made orthogonal by Löwdin's method, and our own script averages over energy, so counts and shares are approximate.", "A shell's centre is the mean energy of the middle 80% of its filled states, over all its element's atoms, and its marks are the means around their 10% and 90% points. Its count includes its share of the bonds, so a formally empty shell has one too.", "What a shell has below the lowest energy that is counted, as in the 2s bands of N, O and F, is left out, so its count can be short.", "Energies are from the valence-band top, and states are counted down to −12 eV, or −17 for Ba 5p and Bi 6s. A shell may have gaps between its marks, so its centre is a mean and needn't be a level. Weight in a distant band can pull a mark far out, and the centre too.", "The shares of the highest filled and the lowest empty state are means over any states that are degenerate with them. Those within 0.3 eV can differ, since a flatter band nearby can outweigh that state.", "The rest of the states lies in shells that aren't named, such as most elements' outer s, or in no orbital, as between the atoms. Most metals' empty p shells aren't projected on, so their neighbours' counts and shares take in part of that weight.", "The empty d shells of Ba and Sr are projected on for the shares, and not for the counts.", "The d shells of Ba, Sr and La are wide enough to take in part of the neighbours' states, so their weight in the filled states can be too high.", "The f shell of La is empty in the free atom, so its count is mixed in from other states, and its weight in the filled states depends much on the projection.", "These states are calculated without spin–orbit coupling, which would split Ba 5p and Bi 6p.", "The remaining notes are on the crystal's structure and ground state.", "The gap in r²SCAN is typically 20 to 30% too narrow, by our tests."], "values": {"filled_shells": {"Ba 5p": {"electrons_per_atom": 5.9, "centre_eV": -10.26, "lower_mark_eV": -10.4, "upper_mark_eV": -9.5}, "La 5d": {"electrons_per_atom": 1.2, "centre_eV": -1.72, "lower_mark_eV": -3.4, "upper_mark_eV": -0.8}, "La 4f": {"electrons_per_atom": 0.2, "centre_eV": -1.01, "lower_mark_eV": -2.8, "upper_mark_eV": -0.3}, "Bi 6s": {"electrons_per_atom": 1.0, "centre_eV": -7.93, "lower_mark_eV": -9.6, "upper_mark_eV": -7.8}, "Bi 6p": {"electrons_per_atom": 1.1, "centre_eV": -3.28, "lower_mark_eV": -3.5, "upper_mark_eV": -2.8}, "O 2p": {"electrons_per_atom": 5.1, "centre_eV": -1.23, "lower_mark_eV": -3.3, "upper_mark_eV": -0.3}}, "shares_within_0.3_eV_of_the_valence_band_top_percent": {"O 2p": 93, "Ba 5d": 1, "Sr 4d": 1, "La 4f": 1, "La 5d": 1, "the rest": 4}, "shares_within_0.3_eV_of_the_conduction_band_bottom_percent": {"O 2p": 47, "Bi 6s": 28, "Sr 4d": 5, "La 5d": 4, "La 4f": 2, "Ba 5d": 1, "the rest": 12}, "shares_of_the_highest_filled_state_percent": {"O 2p": 93, "Ba 5d": 1, "Sr 4d": 1, "La 4f": 1, "the rest": 4}, "shares_of_the_lowest_empty_state_percent": {"O 2p": 45, "Bi 6s": 21, "La 4f": 2, "La 5d": 1, "the rest": 31}}, "structure": {"cell": {"a": 6.045, "b": 6.257, "c": 10.532, "beta": 124.62}, "sites": [["Ba", "2a", 0, 0.2166, 0], ["Sr", "2a", 0.2602, 0.2383, 0.7494], ["La", "2a", 0.5291, 0.3094, 0.4981], ["Bi", "2a", 0.7621, 0.2486, 0.2526], ["O", "2a", 0.1256, 0.2111, 0.4774], ["O", "2a", 0.4427, 0.3119, 0.0219], ["O", "2a", 0.5385, 0.0762, 0.3159], ["O", "2a", 0.6251, 0.4918, 0.8207], ["O", "2a", 0.8494, 0.0417, 0.6842], ["O", "2a", 0.9787, 0.456, 0.2049]], "relaxed_in": "r²SCAN", "starting_structure": "a calculated one from the Alexandria database"}, "ground_state": {"method": "r²SCAN", "program": "our DFT code", "energy_above_hull_meV_per_atom": 24, "magnetic_order": "none"}, "notes_on_the_results": {"notes": ["The highest energy at which Ba 5p holds most of the states is −10.11 eV, and the next band begins 1.95 eV above that.", "The remaining notes are on the crystal's structure and ground state.", "Another structure of this formula, one from the Materials Project in space group P-1, lies 13 meV per atom below the crystal."]}, "run_times": {"this_property": ["Our DFT code, r²SCAN single point with density of states, 2 runs (20 atoms, 48 k-points, 567-point k-mesh for the density of states): 76 s to 1.9 min each on 16 vCPUs.", "Of these, the runs added for the analysis of the shells (methods run: r²SCAN) used 30 vCPU-minutes.", "Of these, the runs added for the analysis of the band edges (methods run: r²SCAN) used 20 vCPU-minutes.", "A calculation may also rest on runs that weren't added for it."]}}